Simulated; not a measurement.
{"formula": "C10H8MnN6O4S2", "space_group": "P-1", "property": "relaxed structure and formation energy", "method": {"name": "r²SCAN+rVV10", "program": "dft", "known_error": "On molecular and organic crystals with hydrogen in our tests, none with a Hubbard U, it put 14 formation energies 0.1 eV per atom below their measured enthalpies, and made volumes 5% too small, on average. Its competing phases and elements may have used one too. Put on one zero, their energies agreed within 0.13 meV per atom in nine of ten, but about one magnetic run in fifty ended in another state."}, "notes": ["The hull is built from a list of measured and predicted phases of these elements, in the same method. Most of those were relaxed by a learned potential and then loosely by DFT, which in a few left the potential's cell as it was.", "In our tests the cohesive energies of 22 transition metals missed by 0.4 eV per atom on average, and a compound carries its elements' errors in proportion.", "The formation energy leaves out zero-point energy, which matters with so much hydrogen.", "An organic compound can lie far above the hull and still keep, since its bonds change only over high barriers.", "The groups are judged by their atoms' distances, and leave out bonds to metals.", "A label such as C1 counts that element's sites, in the structure's order.", "Our list of phases has no other structure of this formula, so none was compared.", "Its gap is called direct or indirect in the zone of the magnetic cell, which is twice as large as the crystal's primitive cell and folds its bands.", "Without a U, the gap in r²SCAN+rVV10 of a compound with moments on an open d shell can be several times too narrow.", "r²SCAN+rVV10 can choose the wrong magnetic order, or give one to a crystal that really has none."], "structure": {"cell": {"a": 6.846, "b": 7.014, "c": 8.114, "alpha": 83.77, "beta": 67.2, "gamma": 75.21}, "sites": [["Mn", "1a", 0, 0, 0], ["C", "2i", 0.1562, 0.304, 0.6821], ["C", "2i", 0.1834, 0.9079, 0.5298], ["C", "2i", 0.1976, 0.0042, 0.3715], ["C", "2i", 0.3528, 0.5405, 0.9197], ["C", "2i", 0.4293, 0.3509, 0.9654], ["O", "2i", 0.0283, 0.177, 0.1865], ["O", "2i", 0.351, 0.8714, 0.9125], ["N", "2i", 0.0144, 0.0947, 0.3412], ["N", "2i", 0.0674, 0.2241, 0.8166], ["N", "2i", 0.4238, 0.6899, 0.9544], ["H", "2i", 0.2355, 0.5807, 0.8557], ["H", "2i", 0.3249, 0.8336, 0.5605], ["H", "2i", 0.3507, 0.0159, 0.266], ["H", "2i", 0.3739, 0.2279, 0.9445], ["S", "2i", 0.2802, 0.4119, 0.5006]], "relaxed_in": "r²SCAN+rVV10", "before_relaxation": {"source": "a measured one from the Crystallography Open Database", "space_group": "P-1", "cell": {"a": 6.941, "b": 7.194, "c": 8.257, "alpha": 82.24, "beta": 66.89, "gamma": 74.97}, "sites": [["Mn", "1a", 0, 0, 0], ["C", "2i", 0.1651, 0.3018, 0.6742], ["C", "2i", 0.1802, 0.9073, 0.5296], ["C", "2i", 0.1937, 0.0017, 0.371], ["C", "2i", 0.3493, 0.5458, 0.927], ["C", "2i", 0.4265, 0.3586, 0.9672], ["O", "2i", 0.0284, 0.1745, 0.1866], ["O", "2i", 0.3499, 0.8682, 0.9219], ["N", "2i", 0.0137, 0.0911, 0.3421], ["N", "2i", 0.0799, 0.2219, 0.8073], ["N", "2i", 0.4218, 0.6876, 0.9605], ["H", "2i", 0.2463, 0.576, 0.8761], ["H", "2i", 0.3047, 0.8425, 0.5484], ["H", "2i", 0.3276, 0.0037, 0.2832], ["H", "2i", 0.3745, 0.2619, 0.945], ["S", "2i", 0.2857, 0.407, 0.4924]]}}, "values": {"formation_energy_eV_per_atom": -0.07, "energy_above_hull_meV_per_atom": 455, "cohesive_energy_eV_per_atom": 4.77, "band_gap_eV": 1.04, "gap_is_direct": false, "least_direct_gap_eV": 1.08, "density_g_per_cm3": 1.89, "volume_Å3_per_atom": 11.2, "magnetic_order": "antiferromagnetic", "kind_of_order_is_decided_in_this_method": true, "net_moment_μB_per_formula_unit": 0.0, "covalent_groups_of_non_metals_per_formula_unit": {"CNS": 2, "C4H4N2O2": 2}, "dimensions_of_bonding": 2, "is_polar": false, "nearest_neighbours_Å": {"C–H": 1.08, "C–N": 1.18, "O–N": 1.3, "C–S": 1.61, "Mn–N": 2.06}, "neighbours": {"Mn": "2 N at 2.06 Å and 4 O (2 at 2.15 and 2 at 2.19 Å) [MnN₂O₄ octahedron]", "C1": "1 N at 1.18 Å and 1 S at 1.61 Å (N–C–S 179°)", "C2, C3, C4 and C5": "1 H at 1.08 Å, 1 N at 1.35 to 1.36 Å and 1 C at 1.37 Å (N–C–C 120 to 121°)", "O1 and O2": "1 N at 1.30 Å and 1 Mn at 2.15 to 2.19 Å (N–O–Mn 116 to 121°)", "N1 and N3": "1 O at 1.30 Å and 2 C at 1.35 to 1.36 Å", "N2": "1 C at 1.18 Å and 1 Mn at 2.06 Å (C–N–Mn 159°)", "H1, H2, H3 and H4": "1 C at 1.08 Å", "S": "1 C at 1.61 Å"}, "lowest_mixture_of_other_formulas": [{"formula": "C", "share_of_atoms": 0.292}, {"formula": "NH4CH2O2N", "space_group": "Ibam", "share_of_atoms": 0.251, "formation_energy_eV_per_atom": -0.731, "structure_is_from": "the Materials Project"}, {"formula": "(NH4)2SO4", "space_group": "Pna2_1", "share_of_atoms": 0.228, "formation_energy_eV_per_atom": -0.92, "structure_is_from": "the Materials Project"}, {"formula": "N2", "space_group": "P4_2/mnm", "share_of_atoms": 0.118, "formation_energy_eV_per_atom": -0.047, "structure_is_from": "the Materials Project"}, {"formula": "MnS2", "space_group": "P-3m1", "share_of_atoms": 0.074, "formation_energy_eV_per_atom": -0.8, "structure_is_by_analogy": true}, {"formula": "MnCO3", "space_group": "R-3c", "share_of_atoms": 0.038, "formation_energy_eV_per_atom": -1.782, "structure_is_from": "the Materials Project"}], "energy_above_that_mixture_meV_per_atom": 455}, "measured": ["Measured at an unlisted temperature: a = 6.941 Å, b = 7.194 Å, c = 8.257 Å, α = 82.24°, β = 66.89° and γ = 74.97° (Sun et al., Chemical Communications, 2001; COD 7114819). The relaxed volume is 5.1% smaller. In the measured cell, the relaxed fractional coordinates put every atom but H within 0.09 Å of its measured place, and every H within 0.25 Å. A measured place of H is often rough, above all where it was found with X-rays, which hardly see H and put it too near the atom that it is bonded to.", "Measured: volume 11.80 Å³/atom (293 K, diffraction)."], "notes_on_the_results": {"notes": ["DFT reaches this structure both by itself and after a learned potential has taken the relaxation's first steps. No distortion of lower symmetry was looked for, except any that an order of spins or orbitals brings, so the crystal may be unstable against one.", "Its volume ends 5% smaller than in the measured structure from which it began. The calculation leaves out thermal and zero-point expansion.", "The strongest bonds, judged by their lengths, form layers, and the shortest contact between those is O–H at 2.28 Å. Between atoms other than H it is C–O at 3.11 Å.", "The formation energy is relative to antiferromagnetic δ-Mn (lower in r²SCAN+rVV10 than its usual form), graphite, O₂ molecules, N₂ molecules, H₂ molecules and orthorhombic S₈."]}, "run_times": {"relaxation_and_ground_state": ["The learned potential PET-OMat, first guess at the structure, which DFT may not use (31 atoms): 19 s on 4 vCPUs (Intel Xeon).", "r²SCAN+rVV10 single point, 15 runs (spin-polarised): from 13 s (31 atoms, 36 k-points) to 32 s (31 atoms, 144 k-points) on 16 vCPUs (AMD EPYC), summing to 4.9 min.", "r²SCAN+rVV10 relaxation, 6 runs (spin-polarised): from 22 s (31 atoms, 36 k-points, 8 steps) to 60 s (62 atoms, 16 k-points, 10 steps) on 16 vCPUs (AMD EPYC), summing to 4.2 min.", "r²SCAN+rVV10 single point with band energies, 3 runs (62 atoms, 60 k-points, spin-polarised): from 62 s (bands at 31 k-points) to 91 s (bands at 81 k-points) on 16 vCPUs (AMD EPYC), summing to 3.6 min.", "Together these used 3.4 vCPU-hours."]}}